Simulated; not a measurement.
{"formula": "Ba3BiPu2O9", "space_group": "Cm", "property": "magnetic ordering temperature, exchange couplings and magnons", "method": {"name": "r²SCAN+U (U = 1 eV on Pu) fit to collinear orders' energies, with a classical Monte Carlo", "program": "The DFT code and UppASD 6.0.2", "known_error": "Our tests had too few crystals with such spins to give its error."}, "notes": ["The couplings are from the energies of collinear orders, with the relaxed crystal held. 19 runs were made, in cells of up to 60 atoms. The k-meshes have 12 to 24 points.", "The Curie–Weiss temperature is much rougher than an ordering temperature, and can have the wrong sign where couplings compete.", "With a U the couplings and magnons may still be too strong. Classical spins order too low, which can hide that in the temperature.", "An element's sites are numbered as they come in the structure.", "The remaining notes are on the crystal's structure and ground state.", "With spin–orbit coupling a gap in r²SCAN+U is usually too narrow, so it needn't be nearer the real one than the gap without.", "r²SCAN+U can choose the wrong magnetic order, or give one to a crystal that really has none.", "With a U, an order of the f orbitals can distort a crystal far more than it really does."], "caution": "The crystal's structure or ground state is in some doubt; see the notes after the results.", "values": {"neel_temperature_K": null}, "structure": {"cell": {"a": 10.721, "b": 6.187, "c": 7.734, "beta": 90.02}, "sites": [["Ba", "2a", 0, 0, 0], ["Ba", "2a", 0.3273, 0, 0.6518], ["Ba", "2a", 0.6579, 0, 0.3327], ["Bi", "2a", 0.0082, 0, 0.4888], ["Pu", "2a", 0.3313, 0, 0.1545], ["Pu", "2a", 0.6619, 0, 0.8347], ["O", "2a", 0.1869, 0, 0.3565], ["O", "2a", 0.4737, 0, 0.9384], ["O", "2a", 0.84, 0, 0.7299], ["O", "4b", 0.1096, 0.2579, 0.6525], ["O", "4b", 0.2159, 0.2545, 0.0221], ["O", "4b", 0.4431, 0.2402, 0.2932]], "relaxed_in": "r²SCAN+U (U = 1 eV on Pu)", "starting_structure": "a calculated one from the Alexandria database"}, "ground_state": {"method": "r²SCAN+U", "program": "dft", "energy_above_hull_meV_per_atom": 19, "magnetic_order": "antiferromagnetic"}, "notes_on_the_results": {"notes": ["Because of the f moments of Pu, none of the figures below is given as a value.", "They are fitted to E = −Σ J e·e over pairs of unit vectors, so a positive J favours parallel spins. There are 7 couplings, out to 6.3 Å, which take in those of longer bonds. Of the couplings, 3 are too small to tell from none, and taken as none. The fit misses the energies by 0.45 meV per spin, where those energies span 12 meV per spin. So large a misfit could hide weak couplings that matter, so the results are rough. The spins are Pu1 4.0 and Pu2 3.0 μB, by the orders' net moments. Spin–orbit coupling is left out, and the functional describes the f moments of Pu badly, so what follows may be far from the truth.", "The chief couplings in meV, each with the first atom's number of such neighbours and how their spins lie: Pu1–Pu2 +5.48 (1 at 4.32 Å, parallel), −2.96 (2 at 4.36 Å, opposed), −0.76 (1 at 6.34 Å, opposed); Pu2–Pu2 −0.32 (4 at 6.19 Å, opposed).", "All of one atom's couplings add up to: Pu1 +12.2, Pu2 +13.4 meV. In such a sum each counts as positive where it favours this order. In the model, parallel spins lie 7.3 meV per spin above this order, with the structure held.", "In the model this order is stable against every small turn, so no spiral, canting or other order lies lower.", "In a classical Monte Carlo (UppASD) it orders at 27 K, against 50 K in mean field. The Curie–Weiss temperature is −6.2 K for these classical spins.", "Magnons, by UppASD's linear spin-wave theory without anisotropy: their band is 11 meV wide, and long waves travel at 2.4 km/s in the fastest direction and 1.4 in the slowest.", "With the same couplings, quantum spins that all had one S would have mean-field and Curie–Weiss temperatures (S + 1)/S times as large as these classical ones. But the model's moments differ in size, and if the real spins do too, no such factor holds.", "The remaining notes are on the crystal's structure and ground state.", "The crystal's relaxation began in space group P-3m1 with 15 atoms in the primitive cell, and didn't keep that symmetry.", "The ground state's moments on plutonium are the spins alone, without the orbital moments that spin–orbit coupling brings. The real moments on plutonium, and their order, may be quite different, or they may vanish.", "The ground state's band edges weren't searched for again with spin–orbit coupling, so its gap with that may be too wide."]}, "run_times": {"this_property": ["r²SCAN+U single point, 19 runs (spin-polarised): from 34 s (30 atoms, 24 k-points) to 7.8 min (60 atoms, 15 k-points) on 16 vCPUs, summing to 44 min.", "UppASD, classical Heisenberg Monte Carlo temperature scan with the model's ground state and spin waves (4 spins and 12 couplings per cell, supercells of some thousands of spins): 41 s on 16 vCPUs (AMD EPYC).", "Together these used 12 vCPU-hours."]}}